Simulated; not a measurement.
{"formula": "MgSc2I6", "space_group": "C2/m", "property": "one free layer's structure and bands, and the energy to peel it off the crystal", "method": {"name": "r²SCAN+rVV10, with HSE06 for the gap that is marked so", "program": "dft", "known_error": "Layers with moments or a Hubbard U are all but untested against measurement, and in our tests of r²SCAN+rVV10 on others its exfoliation energies lay within the wide scatter of measurements for three crystals and 35% under the one measurement for a fourth, the gaps of 11 monolayers were on average a fifth narrower than tunnelling spectra give on a substrate (which itself narrows them), and the ionisation energies of three dichalcogenides were within 0.15 eV of the usual values on a substrate, so that with the narrow gaps their affinities came out 0.4 to 0.6 eV too large, while wide-gap BN's ionisation energy was 1.5 eV too small. Those tests were all without HSE06."}, "notes": ["The gap is called direct or indirect in the zone of the layer's magnetic cell.", "X lies along the layer's a, and Y along its b.", "The layer's other figures leave out spin–orbit coupling.", "The free layer keeps the order of spins that it has within the crystal, and no other was tried.", "The shortest contact between the crystal's layers is I–I.", "The layer was relaxed with about 14 Å of vacuum between its images, keeping its symmetry, and wasn't tested for distortions or unstable vibrations. Its cell is converged to about 0.3% by its stress, with any steps made between relaxations in fixed cells.", "The space group and the ground state are the bulk crystal's, as are the sizes of the errors in the later notes, though their warnings about the method hold for the layer too.", "The remaining notes are on the crystal's structure and ground state.", "Without a U, the gap in r²SCAN+rVV10 of a compound with moments on an open d shell can be several times too narrow.", "r²SCAN+rVV10 can choose the wrong magnetic order, or give one to a crystal that really has none."], "caution": "Some of these results are doubtful; see the notes after them.", "values": {"exfoliation_energy_meV_per_Å2": 13.2, "exfoliation_energy_meV_per_atom": 63, "layer_band_gap_eV": 0.3, "layer_gap_is_direct": true, "layer_valence_top_at": "a point 0.2 of the way from Γ to X", "layer_conduction_bottom_at": "a point 0.2 of the way from Γ to X", "layer_band_gap_hse06_eV": 0.46, "layer_band_gap_with_spin_orbit_eV": 0.3, "layer_ionisation_energy_eV": 4.14, "layer_electron_affinity_eV": 3.85, "layer_magnetic_order": "antiferromagnetic", "layer_thickness_between_outermost_nuclei_Å": 4.08, "layer_strain_when_freed_percent": 0.0, "layer_spacing_in_the_crystal_Å": 7.08, "shortest_contact_between_layers_Å": 4.16}, "structure": {"free_layer": {"layer_group_in_its_standard_setting": "c2/m11", "cell": {"a": 4.062, "b": 21.121, "gamma": 90.0}, "columns": ["element", "x", "y", "height_Å", "moment_within_its_sphere_μB"], "atoms": [["Mg", 0.0, 0.0, 0.0, 0.0], ["Mg", 0.5, 0.5, 0.0, 0.0], ["Sc", 0.0, 0.317, -0.045, 0.62], ["Sc", 0.5, 0.817, -0.045, -0.62], ["Sc", 0.0, 0.683, 0.045, -0.62], ["Sc", 0.5, 0.183, 0.045, 0.62], ["I", 0.0, 0.7795, -2.039, -0.01], ["I", 0.5, 0.2795, -2.039, 0.01], ["I", 0.0, 0.4426, -1.66, 0.0], ["I", 0.5, 0.9426, -1.66, 0.0], ["I", 0.0, 0.1154, -1.618, 0.0], ["I", 0.5, 0.6154, -1.618, 0.0], ["I", 0.0, 0.8846, 1.618, 0.0], ["I", 0.5, 0.3846, 1.618, 0.0], ["I", 0.0, 0.5574, 1.66, 0.0], ["I", 0.5, 0.0574, 1.66, 0.0], ["I", 0.0, 0.2205, 2.039, 0.01], ["I", 0.5, 0.7205, 2.039, -0.01]], "relaxed_in": "r²SCAN+rVV10"}, "bulk_crystal": {"cell": {"a": 15.735, "b": 4.062, "c": 10.043, "beta": 108.92}, "sites": [["Mg", "2a", 0, 0, 0], ["Sc", "4i", 0.315, 0, 0.6362], ["I", "4i", 0.0381, 0, 0.3053], ["I", "4i", 0.3174, 0, 0.3482], ["I", "4i", 0.3631, 0, 0.9612]], "relaxed_in": "r²SCAN+rVV10", "starting_structure": "a calculated one from the Alexandria database"}}, "ground_state": {"method": "r²SCAN+rVV10", "program": "dft", "energy_above_hull_meV_per_atom": 1, "magnetic_order": "antiferromagnetic", "kind_of_order_is_decided_in_this_method": false}, "notes_on_the_results": {"notes": ["Where the edges lie is less sure than the gap, since other valleys may come close.", "In HSE06, by the DFT code, at the same positions and without spin–orbit coupling, the layer's gap is 0.46 eV. The crystal's gap in HSE06 is 0.44 eV.", "In the DFT code's r²SCAN+rVV10, the layer's gap is 0.30 eV with spin–orbit coupling and 0.30 eV without. The gaps alone don't show whether it has inverted the bands. The edges weren't searched for, so the gap with it may be narrower. The run with the coupling was started with the spins along the layer's normal.", "The cell given is the layer's magnetic one, with 2 times the area of its chemical cell.", "The remaining notes are on the crystal's structure and ground state.", "The magnetic order is undecided, since the lowest states are too close to rank with confidence.", "The ground state's band edges weren't searched for again with spin–orbit coupling, so its gap with that may be too wide."]}, "run_times": {"this_property": ["r²SCAN+rVV10 single point, 9 runs (18 atoms, spin-polarised): from 14 s (16 k-points, cell with vacuum) to 48 s (96 k-points) on 16 vCPUs, summing to 4.1 min.", "r²SCAN+rVV10 relaxation in a fixed cell, 3 runs (18 atoms, 16 k-points, spin-polarised, cell with vacuum): from 32 s to 55 s (both of those: 4 steps) on 16 vCPUs (Intel Xeon), summing to 2.3 min.", "r²SCAN+rVV10 single point with band energies, 7 runs (18 atoms, spin-polarised, cell with vacuum): from 46 s (16 k-points, bands at 23 k-points) to 2.6 min (16 k-points, bands at 50 k-points) on 16 vCPUs, summing to 8.6 min.", "HSE06 single point with band energies, 3 runs (18 atoms, 4 k-points, spin-polarised, cell with vacuum): from 2.4 min (bands at 6 k-points) to 12 min (bands at 26 k-points) on 32 vCPUs (Intel Xeon), summing to 20 min.", "HSE06 single point with band energies, 2 runs (18 atoms, 15 k-points, spin-polarised): 1.9 min (bands at 14 k-points) and 2.5 min (bands at 4 k-points) on 16 vCPUs.", "r²SCAN+rVV10+SOC single point with band energies (18 atoms, 8 k-points, bands at 16 k-points, cell with vacuum): 69 s on 16 vCPUs (AMD EPYC).", "Together these used 16 vCPU-hours."]}}